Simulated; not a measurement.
{"formula": "Cs2KCrBr6", "space_group": "Fm-3m", "property": "magnetocrystalline anisotropy and orbital moments", "method": {"name": "r²SCAN with spin–orbit coupling, in the projected form, by second variation", "program": "dft", "known_error": "On insulators with first-row d³ or high-spin d⁵ ions in our tests, it missed the measured anisotropy by up to 0.35 meV per magnetic atom. On eight of those in the DFT code, second variation missed by up to 0.13 meV, which was half of that crystal's measured value, and gave the wrong sign for one with a tiny anisotropy. r²SCAN has no unique form for spins that can tilt. On 60 random magnets with small cells, in the DFT code but with older PAW data and coarser k-meshes, the spin–orbit part in its multicollinear form, which we trust less, differed from the projected form's by a median of 21%, and had the other sign for 6. In the projected form, second variation came within 10% of self-consistent runs for 56 of the 58 of those that had both."}, "notes": ["In the calculated order, spins are opposed in half of the Cr–Cr pairs at 7.87 Å and in all at 11.13 Å. The real crystal's pattern can be another.", "Spin–orbit coupling is added to the collinear state by second variation. In r²SCAN the spin moments within atomic spheres are Cr ±2.82 μB. This calculation leaves out the U, so its moments and gap differ from the ground state's. Without spin–orbit coupling, and on a rough k-mesh, the gap is about 2.4 eV.", "The anisotropy is for 0 K, and includes the dipolar energy. We haven't tested the orbital moments against measurements.", "The remaining notes are on the crystal's structure and ground state.", "In our tests on five chlorides and bromides, the gap in r²SCAN with a U was up to 1.5 eV too narrow.", "r²SCAN+U+rVV10 can choose the wrong magnetic order, or give one to a crystal that really has none."], "caution": "Some of these results are doubtful; see the notes after them.", "structure": {"cell": {"a": 11.133}, "sites": [["Cs", "8c", 0.25, 0.25, 0.25], ["K", "4a", 0, 0, 0], ["Cr", "4b", 0.5, 0.5, 0.5], ["Br", "24e", 0.2744, 0, 0]], "relaxed_in": "r²SCAN+U+rVV10 (U = 1 eV on Cr)", "starting_structure": "a calculated one from the Alexandria database"}, "values": {"anisotropy_constant_MJ_per_m3": -0.0032, "anisotropy_energy_meV_per_magnetic_atom": -0.0068, "easy_plane_at_right_angles_to": "[1 1 −1]", "direction_is_clear_of_the_known_error": false, "orbital_moments_μB": {"spins along [1 1 −1]": {"Cr": 0.014, "Br": 0.002}, "spins along [1 −1 0]": {"Cr": 0.014, "Br": 0.002}}}, "ground_state": {"method": "r²SCAN+U+rVV10", "program": "dft", "energy_above_hull_meV_per_atom": 20, "magnetic_order": "antiferromagnetic"}, "notes_on_the_results": {"notes": ["The spins come out lying in the plane at right angles to [1 1 −1]. Along [1 1 −1] they cost 0.0068 meV per magnetic atom more, so K = −0.0032 MJ/m³. K is less than semilocal functionals usually miss by in an insulator, so which direction is easier isn't settled. The order has less symmetry than the crystal, and this is for the domain whose spins are reversed by the shortest step along [110] and kept by that along [011].", "In meV per magnetic atom, the energy along [1 −1 0] less that along [1 1 −1] is made of +0.0009 from spin–orbit coupling in second variation and −0.0077 from the dipolar fields between the atoms (without a sample's shape). Half the change in each element's spin–orbit energy is Cs −0.0003, K +0.0000, Cr −0.0002, Br +0.0014. That splits what two elements cause together equally between them, and would add up to the first part if second order were exact.", "Orbital moments are means over a site's atoms, projected on orthogonalised (Löwdin) atomic orbitals, in second variation, and positive where parallel to the atom's spin.", "The dipolar part is summed over the spin density of the run without spin–orbit coupling. It leaves out each atom's field on itself, taking an atom to be all the points that lie nearest to it.", "In its projected form, r²SCAN sees the spin density only along the direction that is being tested, so a tilt of the spins away from that direction has no exchange field.", "The finest k-mesh has 128 points, with a smearing of 0.05 eV. The directions are compared by their free energies at that smearing. The PAW data and the cutoff, of 528 eV, are the defaults of the DFT code.", "The remaining notes are on the crystal's structure and ground state.", "The spins lie 7.9 Å or more apart and hardly couple, so they would be paramagnetic at all but the lowest temperatures."]}, "run_times": {"this_property": ["r²SCAN single point (20 atoms, 16 k-points, spin-polarised): 9 s on 8 vCPUs (Intel Xeon).", "NumPy and SciPy, dipolar sum over the spin density: 10 s on 8 vCPUs (Intel Xeon).", "r²SCAN single point with force-theorem magnetic anisotropy, continued from the converged state, 2 runs (20 atoms, 16 k-points, spin-polarised): 25 s and 60 s (128-point k-mesh for the non-self-consistent bands) on 8 vCPUs (Intel Xeon).", "Together these used 14 vCPU-minutes."]}}